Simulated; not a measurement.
{"formula": "Ag3Cu2F7", "space_group": "I4/mmm", "property": "relaxed structure and formation energy", "method": {"name": "r²SCAN+U (U = 3 eV on Cu)", "program": "dft", "known_error": "On oxides, oxysalts and halides of mono- and divalent Cu in our tests, each left out of the fit of its elements' energies, it missed measured formation enthalpies by 0.02 eV per atom on average. Its competing phases and elements may have used any of our builds. Put on one zero, their energies agreed within 0.13 meV per atom in nine of ten, but about one magnetic run in fifty ended in another state."}, "notes": ["A learned potential took the relaxation's first steps, and DFT finished it. No distortion of lower symmetry was looked for, except any that an order of spins or orbitals brings, so the crystal may be unstable against one.", "The hull is built from a list of measured and predicted phases of these elements, in the same method. Most of those were relaxed by a learned potential and then loosely by DFT, which in a few left the potential's cell as it was.", "The energies of the metals with a U, and of O₂, F₂ and Cl₂, each have a shift that is fitted to measured formation enthalpies.", "A label such as Ag1 counts that element's sites, in the structure's order.", "The formation energy is relative to fcc Ag, Cu's fitted energy and F₂'s fitted energy.", "Our list of phases has no other structure of this formula, so none was compared.", "Its gap is called direct or indirect in the zone of the magnetic cell, which is twice as large as the crystal's primitive cell and folds its bands.", "In our tests on five chlorides and bromides, the gap in r²SCAN with a U was up to 1.5 eV too narrow. We have tested no fluoride, whose gap may be several eV too narrow.", "r²SCAN+U can choose the wrong magnetic order, or give one to a crystal that really has none.", "Where Cu is beyond divalent, the gap and the moments can be false: r²SCAN with a U gave both to LaCuO₃, whose films are paramagnetic metals (Wang et al., arXiv:2504.07369, 2025)."], "caution": "Some of these results are doubtful; see the notes after them.", "values": {"formation_energy_eV_per_atom": -1.488, "energy_above_hull_meV_per_atom": 51, "band_gap_eV": 1.57, "gap_is_direct": true, "least_direct_gap_eV": 1.57, "density_g_per_cm3": 6.13, "volume_Å3_per_atom": 13.18, "magnetic_order": "antiferromagnetic", "kind_of_order_is_decided_in_this_method": true, "net_moment_μB_per_formula_unit": 0.0, "dimensions_of_bonding": 3, "is_polar": false, "nearest_neighbours_Å": {"Cu–F": 1.87, "Ag–F": 2.27}, "neighbours": {"Ag1": "12 F (8 at 2.73 and 4 at 2.90 Å) [AgF₁₂ cuboctahedron]", "Ag2": "5 F (1 at 2.27 and 4 at 2.58 Å) [4 more F at 2.93 Å]", "Cu": "6 F (1 at 1.87, 1 at 1.89 and 4 at 2.05 Å) [CuF₆ octahedron]", "F1": "2 Cu at 1.89 Å (180° apart) and 4 Ag at 2.90 Å", "F2": "1 Cu at 1.87 Å and 1 Ag at 2.27 Å (Cu–F–Ag 180°)", "F3": "2 Cu at 2.05 Å (175° apart) and 4 Ag (2 at 2.58 and 2 at 2.73 Å)"}, "shortest_distances_of_other_pairs_Å": {"Ag–Cu": 3.25, "Ag–Ag": 3.37, "Cu–Cu": 3.79}, "lowest_mixture_of_other_formulas": [{"formula": "Ag2CuF4", "space_group": "P2_1/c", "share_of_atoms": 0.583, "formation_energy_eV_per_atom": -1.491, "structure_is_from": "our own calculations"}, {"formula": "AgCuF3", "space_group": "P-1", "share_of_atoms": 0.417, "formation_energy_eV_per_atom": -1.607, "structure_is_from": "the Materials Project"}], "energy_above_that_mixture_meV_per_atom": 51}, "structure": {"cell": {"a": 4.102, "c": 18.81}, "sites": [["Ag", "2a", 0, 0, 0], ["Ag", "4e", 0, 0, 0.1792], ["Cu", "4e", 0, 0, 0.3993], ["F", "2b", 0, 0, 0.5], ["F", "4e", 0, 0, 0.2998], ["F", "8g", 0, 0.5, 0.0959]], "relaxed_in": "r²SCAN+U (U = 3 eV on Cu)", "before_relaxation": {"source": "a calculated one from the Alexandria database", "space_group": "I4/mmm", "cell": {"a": 4.028, "c": 20.209}, "sites": [["Ag", "2a", 0, 0, 0], ["Ag", "4e", 0, 0, 0.1869], ["Cu", "4e", 0, 0, 0.4002], ["F", "2b", 0, 0, 0.5], ["F", "4e", 0, 0, 0.3004], ["F", "8g", 0, 0.5, 0.0978]]}}, "notes_on_the_results": {"notes": ["Through its 12 F, Ag1 shares faces with 6 Ag and 8 Cu, and corners with 12 Ag. Through its 5 F, Ag2 shares a face with 1 Ag, edges with 4 Cu, and corners with 8 Ag (Ag–F–Ag 105 to 176°) and 1 Cu. Through its 6 F, Cu shares faces with 4 Ag, edges with 4 Ag, and corners with 1 Ag and 5 Cu (Cu–F–Cu 175 to 180°).", "Occupations of the d shells' natural orbitals, out of 1 for each spin, with U = 3 eV on Cu: Cu, majority 1.00 × 3, 0.99 × 2 and minority 1.00 × 3, 0.99, 0.20.", "The electrons with a U may settle in several states, and this is the lowest that a search found in this cell."]}, "run_times": {"relaxation_and_ground_state": ["The learned potential PET-MAD, first guess at the structure, which DFT may not use (12 atoms): 15 s on 4 vCPUs (Intel Xeon).", "r²SCAN+U single point, 15 runs: from 8 s (12 atoms, 64 k-points, light settings) to 33 s (12 atoms, 243 k-points, spin-polarised, light settings) on 4 vCPUs (AMD EPYC), summing to 5.1 min.", "r²SCAN+U single point, 5 runs (24 atoms, spin-polarised, light settings): from 12 s (36 k-points) to 15 s (100 k-points) on 16 vCPUs (AMD EPYC), summing to 70 s.", "r²SCAN+U search for the lowest filling of the orbitals, 2 runs (spin-polarised, light settings): 16 s (24 atoms, 15 k-points) and 1.8 min (12 atoms, 25 k-points) on 4 vCPUs (AMD EPYC).", "r²SCAN+U relaxation, 3 runs (spin-polarised): from 10 s (12 atoms, 243 k-points, 2 steps) to 29 s (24 atoms, 128 k-points, 4 steps) on 16 vCPUs (AMD EPYC), summing to 59 s.", "r²SCAN+U single point with band energies, 2 runs (24 atoms, 128 k-points, spin-polarised): 24 s (bands at 11 k-points) and 31 s (bands at 63 k-points) on 16 vCPUs (AMD EPYC).", "Together these used 79 vCPU-minutes."]}}